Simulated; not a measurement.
{"series": "elimination from an adsorbed fragment, as the site changes (reaction: SiH₂* → Si* + H₂(g); crystal: Ge; face: (001)-2×1; cover of the other sites: none)", "what_changes": "the site", "about": "These values are gathered from the members' own records, and the series may have further members that aren't given here. A pair of members is compared in the methods that have both. The methods disagree on it if two put it in opposite orders, each by more than any stated margin, and it's otherwise too close to tell if one is within that margin. Signs are counted likewise. A percentage is null where the mean size is within the margin. Agreement between methods doesn't show that they're right.", "quantities": [{"quantity": "the largest rise on the whole way from the reactants to the products, any desorption included, in eV", "methods_and_checks": ["Plane-wave PAW DFT on slabs in the DFT code, with no zero-point terms. A learned potential proposed the structures, r²SCAN+rVV10 converged them, and any other method is a single point on those. This sort of step hasn't been checked against measurements. Where 17 of our saddles' energies from the gas were set against experiments, mostly for small molecules on silicon and metals, r²SCAN+rVV10 was off by 0.38 eV on average (70% of their mean size), and too low in 16. On the same structures the error was 0.30 eV (55%) in rev-vdW-DF2, 0.28 eV (51%) in RPBE. RPBE has no dispersion term, so can put a state that dispersion binds, as it does a large adsorbed molecule, far too high. The methods' agreement is therefore also counted without it."], "members": [{"member": "bridging neighbouring atoms of two dimers in one row (Ge and Ge)", "r²SCAN+rVV10": 1.92, "HSE06-D3(BJ)": 1.95, "rev-vdW-DF2": 1.79, "RPBE": 1.82}, {"member": "bridging the two atoms of one dimer (Ge and Ge)", "note": "Its own record lists a doubt. One of its bonds parts where no saddle was located, so its value may be too low.", "r²SCAN+rVV10": 1.73, "HSE06-D3(BJ)": 1.69, "rev-vdW-DF2": 1.57, "RPBE": 1.61}], "agreement": {"margin": 0.03, "all methods but RPBE": {"on_each_member's_sign": {"agree": 2, "disagree": 0}, "on_each_pair's_order": {"agree": 1, "disagree": 0}}, "all methods": {"on_each_member's_sign": {"agree": 2, "disagree": 0}, "on_each_pair's_order": {"agree": 1, "disagree": 0}}, "HSE06-D3(BJ) against r²SCAN+rVV10": {"on_each_member's_sign": {"agree": 2, "disagree": 0}, "on_each_pair's_order": {"agree": 1, "disagree": 0}, "mean_difference": -0.005, "mean_absolute_difference_as_percent_of_the_mean_size": 1.9, "mean_absolute_difference_in_changes_between_members_as_percent_of_their_mean_size": 36.8}, "rev-vdW-DF2 against r²SCAN+rVV10": {"on_each_member's_sign": {"agree": 2, "disagree": 0}, "on_each_pair's_order": {"agree": 1, "disagree": 0}, "mean_difference": -0.145, "mean_absolute_difference_as_percent_of_the_mean_size": 7.9, "mean_absolute_difference_in_changes_between_members_as_percent_of_their_mean_size": 15.8}, "RPBE against r²SCAN+rVV10": {"on_each_member's_sign": {"agree": 2, "disagree": 0}, "on_each_pair's_order": {"agree": 1, "disagree": 0}, "mean_difference": -0.11, "mean_absolute_difference_as_percent_of_the_mean_size": 6.0, "mean_absolute_difference_in_changes_between_members_as_percent_of_their_mean_size": 10.5}}}, {"quantity": "the reaction energy, in eV", "methods_and_checks": ["Plane-wave PAW DFT on slabs in the DFT code, with no zero-point terms. A learned potential proposed the structures, r²SCAN+rVV10 converged them, and any other method is a single point on those. This sort of step hasn't been checked against measurements. Where 17 of our saddles' energies from the gas were set against experiments, mostly for small molecules on silicon and metals, r²SCAN+rVV10 was off by 0.38 eV on average (70% of their mean size), and too low in 16. On the same structures the error was 0.30 eV (55%) in rev-vdW-DF2, 0.28 eV (51%) in RPBE. RPBE has no dispersion term, so can put a state that dispersion binds, as it does a large adsorbed molecule, far too high. The methods' agreement is therefore also counted without it."], "members": [{"member": "bridging neighbouring atoms of two dimers in one row (Ge and Ge)", "r²SCAN+rVV10": 1.17, "HSE06-D3(BJ)": 1.17, "rev-vdW-DF2": 0.94, "RPBE": 0.88}, {"member": "bridging the two atoms of one dimer (Ge and Ge)", "note": "Its own record lists a doubt.", "r²SCAN+rVV10": 1.41, "HSE06-D3(BJ)": 1.36, "rev-vdW-DF2": 1.02, "RPBE": 0.96}], "agreement": {"margin": 0.03, "all methods but RPBE": {"on_each_member's_sign": {"agree": 2, "disagree": 0}, "on_each_pair's_order": {"agree": 1, "disagree": 0}}, "all methods": {"on_each_member's_sign": {"agree": 2, "disagree": 0}, "on_each_pair's_order": {"agree": 1, "disagree": 0}}, "HSE06-D3(BJ) against r²SCAN+rVV10": {"on_each_member's_sign": {"agree": 2, "disagree": 0}, "on_each_pair's_order": {"agree": 1, "disagree": 0}, "mean_difference": -0.025, "mean_absolute_difference_as_percent_of_the_mean_size": 1.9, "mean_absolute_difference_in_changes_between_members_as_percent_of_their_mean_size": 20.8}, "rev-vdW-DF2 against r²SCAN+rVV10": {"on_each_member's_sign": {"agree": 2, "disagree": 0}, "on_each_pair's_order": {"agree": 1, "disagree": 0}, "mean_difference": -0.31, "mean_absolute_difference_as_percent_of_the_mean_size": 24.0, "mean_absolute_difference_in_changes_between_members_as_percent_of_their_mean_size": 66.7}, "RPBE against r²SCAN+rVV10": {"on_each_member's_sign": {"agree": 2, "disagree": 0}, "on_each_pair's_order": {"agree": 1, "disagree": 0}, "mean_difference": -0.37, "mean_absolute_difference_as_percent_of_the_mean_size": 28.7, "mean_absolute_difference_in_changes_between_members_as_percent_of_their_mean_size": 66.7}}}]}